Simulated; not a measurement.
{"formula": "Y7In3N2", "space_group": "Cmmm", "property": "orbital make-up of the electronic states", "method": {"name": "r²SCAN, with Löwdin's projections of the states", "program": "our DFT code", "known_error": "In our tests on 61 crystals, our DFT code and VASP agreed within 0.05 eV on a centre and 1 point on a share nine times in ten, but another choice of orbitals often changes a share by 10 to 60% of itself, and typically moves a centre by 0.1 eV, or by 0.3 for an early metal's d and 0.7 for a metal's p."}, "notes": ["Our DFT code projects the states on free atoms' orbitals, made orthogonal by Löwdin's method, and our own script averages over energy, so counts and shares are approximate.", "A shell's centre is the mean energy of the middle 80% of its filled states, over all its element's atoms, and its marks are the means around their 10% and 90% points. Its count includes its share of the bonds, so a formally empty shell has one too.", "What a shell has below the lowest energy that is counted, as in the 2s bands of N, O and F, is left out, so its count can be short.", "Energies are from the Fermi level, and states are counted down to −12 eV, or −17 for In 5s. A shell may have gaps between its marks, so its centre is a mean and needn't be a level. Weight in a distant band can pull a mark far out, and the centre too.", "Densities of states are of both spins, and are converged to about 5%, except beside narrow peaks and in dips. Those at the Fermi level are averaged over about 0.1 eV, so beside a steep edge they take in its tail.", "The rest of the states lies in shells that aren't named, such as most elements' outer s, or in no orbital, as between the atoms. Most metals' empty p shells aren't projected on, so their neighbours' counts and shares take in part of that weight.", "The d shell of Y is wide enough to take in part of the neighbours' states, so its weight in the filled states and at the Fermi level can be too high.", "These states are calculated without spin–orbit coupling, which would split In 5p."], "values": {"filled_shells": {"Y 4d": {"electrons_per_atom": 1.9, "centre_eV": -2.16, "lower_mark_eV": -5.1, "upper_mark_eV": -0.3}, "In 5s": {"electrons_per_atom": 1.1, "centre_eV": -5.78, "lower_mark_eV": -6.6, "upper_mark_eV": -4.0}, "In 5p": {"electrons_per_atom": 2.5, "centre_eV": -1.76, "lower_mark_eV": -3.6, "upper_mark_eV": -0.7}, "N 2p": {"electrons_per_atom": 4.1, "centre_eV": -3.93, "lower_mark_eV": -4.9, "upper_mark_eV": -2.8}}, "states_at_the_fermi_level_per_eV_per_atom": 0.39, "mean_states_per_eV_per_atom_in_ranges_from_the_fermi_level": {"−1.5 to 0 eV": 0.53, "−0.3 to 0 eV": 0.35, "0 to 0.3 eV": 0.43, "0 to 1.5 eV": 0.72}, "shares_at_the_fermi_level_percent": {"Y 4d": 84, "In 5p": 10, "N 2p": 1, "In 5s": 1, "the rest": 4}, "states_at_the_fermi_level_per_eV_per_atom_of_its_element": {"Y 4d": 0.57, "In 5s": 0.012, "In 5p": 0.16, "N 2p": 0.024}}, "structure": {"cell": {"a": 4.84, "b": 24.372, "c": 4.721}, "sites": [["Y", "2a", 0, 0, 0], ["Y", "4i", 0, 0.1992, 0], ["Y", "4i", 0, 0.398, 0], ["Y", "4j", 0, 0.0969, 0.5], ["In", "2c", 0.5, 0, 0.5], ["In", "4j", 0, 0.3065, 0.5], ["N", "4i", 0, 0.099, 0]], "relaxed_in": "r²SCAN", "starting_structure": "a calculated one from the Alexandria database"}, "ground_state": {"method": "r²SCAN", "program": "our DFT code", "energy_above_hull_meV_per_atom": 39, "magnetic_order": "none"}, "notes_on_the_results": {"notes": ["Within 1.5 eV of the Fermi level the density of states, per eV and atom and averaged over about 0.1 eV, is highest (1.30) at +1.45 eV. Within 1.5 eV of the Fermi level it is lowest (0.16) at −0.75 eV."]}, "run_times": {"this_property": ["Our DFT code, r²SCAN single point with density of states (12 atoms, 8×8×8 k-mesh, 14×14×14 k-mesh for the density of states): 57 s on 16 vCPUs (AMD EPYC)."]}}